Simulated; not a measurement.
{"material": "amorphous SiO₂/largely crystalline HfO₂ with an oxide layer of 75% Th and 25% Sr", "family": "dipole layers between amorphous silica and largely crystalline hafnia", "design": {"dopant": "Sr", "codopant": "Th", "share": 75}, "added_cations_1e14_per_cm2": {"Sr": 1.81, "Th": 5.44}, "method": "Learned potentials made this structure. NEP89 quenched the two films, and PET-MAD relaxed them, and then, with every mass set to 25 u, melted the middle of the stack at 5000 K, held it at 3200 K for 4.5 ps, cooled it to 1400 K in 9 ps and then to 100 K, and relaxed it. r²SCAN in our DFT code at 500 eV (PAW, Γ point, dipole correction) then relaxed it for up to 12 steps, towards 0.12 eV/Å. Atoms tagged 0 stayed where the potentials put them, and those tagged 2 moved as one body. The undoped stacks' and crystalline oxides' values were calculated beforehand in our DFT code, with the same PAW files. A threshold shift is the vacuum step of a blank, which is the same stack with a layer of HfO₂, less this stack's.", "check_against_measurements": {"summary": "This method missed its check against measured shifts twice. At first, against the stack with no layer, only three of La, Al, Y, Mg and Sc had the right sign, where four were asked. The blank was brought in after that, and Ti, Ta, Sr and three lanthanides were tried, the last with Y standing in for them in the melt. Differences between layers were then 0.32 V off (root mean square), where 0.25 was allowed and predicting no change gives 0.44. Against the blank, ten of the 11 shifts were too negative, and two of the three measured as positive weren't reproduced. The most negative shift was about twice the largest reported for it, and for the four new elements with negative measured shifts, differences were no better than predicting none. So the check supports a large change's direction, and not its size. Most measured doses are unknown, and two values are inferred from abstracts. The other elements, and the gap, thickness and energy, are unchecked.", "properties": {"threshold shift": {"bar": "missed, with differences between layers 0.32 V off, where 0.25 was allowed and predicting no change gives 0.44, and two of three measured positive shifts not reproduced", "least_change_taken_as_resolved": "0.75 V"}}}, "limits": "There is no silicon channel, gate metal or fixed charge, and the layer was put at the interface by hand. The potentials have no explicit long-range electrostatics. PET-MAD's energies favour large dipoles more than r²SCAN's do, so it probably exaggerates differences between layers. The slab's free faces can set its gap. The melt's height is fixed by an assumed volume for each oxide, which the added thickness mostly repeats.", "zero_of_the_shifts": "The blank only adds HfO₂ to HfO₂, which should shift nothing, yet its vacuum step lies 0.26 ± 0.05 V from that of the stack with no layer, for an unknown cause. So the zero of these shifts is unsure by about that much, and those from the blank were mostly more negative than the measured ones.", "cells": 128, "threshold_shift_V": {"mean": -0.555, "standard_error": 0.072}, "added_thickness_angstrom": {"mean": 3.034, "standard_error": 0.022}, "slab_gap_r2SCAN_plus_HSE06_opening_eV": {"mean": 4.918, "standard_error": 0.045}, "energy_per_cation_from_crystalline_oxide_eV": {"mean": 0.144, "standard_error": 0.029}, "single_cells_shifts_V": [-0.18, -1.08, 0.77, -0.95, 0.31, -0.41, 1.28, -0.99, -0.56, -1.24, -0.32, -0.16, -1.76, -0.31, -0.16, -0.9, -1.06, -0.92, -0.04, -0.66, -1.27, 0.19, -1.1, -0.45, -0.49, 1.13, -2.25, -1.68, -0.77, 0.83, -1.71, -0.97, -0.37, -0.91, -0.76, -3.05, -2.21, -0.77, -0.29, 0.24, 0.4, -0.24, -0.72, 0.44, -1.84, 0.84, -0.13, 0.17, -1.03, -1.5, 0.47, -0.22, 0.21, 0.8, 0.02, 0.49, -0.11, -0.88, -0.51, -0.97, -0.95, 0.38, 0.51, -0.59, -0.03, -0.96, 1.09, -1.23, -0.83, -1.74, -0.22, 0.82, 0.27, -0.3, -1.17, -0.02, -1.52, -0.51, -0.95, -1.0, -0.42, -0.22, -1.32, 0.2, -0.08, -0.61, -0.05, 0.47, -0.81, 0.2, -0.59, 0.8, 0.3, 0.02, -1.31, -0.25, -1.53, -0.59, -1.01, -1.88, -0.95, -1.33, -0.97, -1.84, -0.2, -0.98, -1.49, -0.24, -0.42, -1.05, -0.72, -2.2, -2.19, -0.37, -0.45, -0.7, -2.23, -0.88, 0.02, -1.2, -1.62, 0.08, 0.54, -0.39, -0.98, -0.52, 0.2, -0.04], "report": "Means over 128 cells, each ± its standard error. Learned potentials melted, quenched and relaxed them, and r²SCAN relaxed their middles further.\nThreshold shift from the blank: −0.56 ± 0.07 V. Single cells scatter by 0.81 V, with quartiles of −1.00, −0.52 and −0.03 V.\nThat is a dipole of −0.20 ± 0.03 D for each added cation, counted positive where the hafnia's side is positive.\nFrom the stack with no layer, the shift would be −0.29 ± 0.08 V. The check against measurements didn't settle which zero is better.\nFormal ionic charges on the same atoms, with no electronic screening, would give −0.49 ± 0.35 V from the blank.\nIn 4 of the cells, HSE06 at fixed atoms moves the shift by −0.00 ± 0.03 V. That isn't included.\nMeasured with Sr alone, in other stacks: the most negative of five caps of unknown dose (Kirsch et al., Applied Physics Letters, 2008), whose shifts were 0.25 to 0.6 V in size (Sivasubramani et al., VLSI Symposium 2007).\nNo measured shift was compared for Th.\nSr: effective coordination number 5.4, with Sr–O bonds of 2.55 Å. Of its oxygens, 58% also bind Si and 42% Hf. Its depths have a standard deviation of 2.2 Å.\nTh: effective coordination number 5.7, with Th–O bonds of 2.34 Å. Of its oxygens, 43% also bind Si and 56% Hf. Its depths have a standard deviation of 2.0 Å.\nAgainst the stack with no layer, Si–O–Si bridges change by −3.1 ± 0.2 a cell, and oxygens on just one Si by +6.3 ± 0.4. Against the blank, whose HfO₂ itself opens about two bridges, they change by −1.1 ± 0.2 and +2.2 ± 0.4.\nThickness added to the stack with no layer: +3.03 ± 0.02 Å. The melt was held 3.09 Å taller, by an assumed 42.6 Å³ for each added cation with its oxygen, so this thickness mostly repeats an input.\nGap of the whole slab: 4.92 ± 0.04 eV, against 5.09 in the blank. It is r²SCAN's mean of 3.91 eV, plus the 1.01 eV that HSE06 adds in 4 of the cells.\nIn r²SCAN the highest filled state lies 94% on O, with 22% in the two unmelted outer layers. In r²SCAN the lowest empty state lies 45% on O, 39% on Hf, 10% on Th, 5% on Si, with 58% in the two unmelted outer layers. A state's shares are as our DFT code divides it among the atoms, and another division would give other shares.\nEnergy to take in a cation from SrO (space group 225, relaxed in r²SCAN in VASP) and ThO₂ (space group 225, relaxed in r²SCAN in VASP): +0.14 ± 0.03 eV. It includes what the fast quench leaves in the glass.\nr²SCAN's root mean square force on the melted atoms was 0.23 eV/Å before it relaxed them. The largest force left in a cell has a median of 0.10 eV/Å, and is at most 1.63.", "run_times": ["melt and quench of 2 cells with the learned potential PET-MAD, 64 runs (166 atoms): 2,112 to 5,669 s each on 4 vCPUs (AMD EPYC, Intel Xeon).", "r²SCAN relaxation in our DFT code, 128 runs (166 atoms): 172 to 1,540 s each on 16 vCPUs (AMD EPYC, Intel Xeon).", "HSE06 single point in our DFT code, 4 runs (166 atoms): 456 to 964 s each on 16 vCPUs (AMD EPYC, Intel Xeon)."]}